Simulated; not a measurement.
{"material": "Cmcm Pd₃Te₂(010) on P6₄22 TaSi₂(10-10)", "family": "joints between two conductors", "design": {"substrate": "TaSi2", "film": "Pd3Te2", "fit": 1}, "method": "One abrupt interface between two stoichiometric slabs in vacuum, at 0 K, with the film strained to the substrate. Indices are on the axes of each space group's standard setting. Each crystal was relaxed beforehand in r²SCAN+rVV10 in VASP. The learned potential PET-MAD ranked its faces and endings, and with D3 chose the arrangement, and but for magnetic metals and some other magnets set the film's thinning and inner displacements and each slab's far face, which DFT holds as they are. r²SCAN+rVV10 in our DFT code (PAW, 480 eV, dipole correction) relaxed up to 6 Å on each side of the interface, and the same atoms of each slab alone, for up to three pairs of endings. The values are those of the pair with the highest work of separation less the cost of its two cuts, which is the potential's less what the bare slabs gain in DFT.", "check_against_measurements": {"summary": "The works were compared with published values for 30 pairs. The 6 pairs of solid elements, whose values rest on estimated surface energies, were 0.27 J/m² off (root mean square), but the 24 of a metal on a carbide, nitride or boride, mostly measured as liquid drops and then raised by 28% (the median by which the solid metals' calculated surface energies exceed their liquids' measured surface tensions), were 1.3 J/m² too high on average, and their differences hardly beat predicting none (1.15 against 1.26 J/m²). The work functions of 41 faces, nearly all of elements, were 0.31 eV off, and 0.11 eV too low on average. Works between other compounds, and the distance, are unchecked. About a fifth of the library was added after this comparison: most of its magnets, ordered alloys and semimetals, every crystal of over 24 atoms, and those with Pr, Nd or a noble gas.", "properties": {"work of separation": {"bar": "missed, with an error in a change of 1.18 J/m², against a bar of 0.45 and 1.44 for predicting no change", "least_change_taken_as_resolved": "1.45 J/m²"}, "contact potential": {"bar": "missed, with an error in a change of 0.41 eV, against a bar of 0.30 and 0.82 for predicting no change", "least_change_taken_as_resolved": "0.45 eV"}}}, "warnings": ["Nothing tests whether the two crystals would react, or whether this interface could be grown. Other faces, endings or oxygen contents can give very different values."], "caution": "Some of these results are doubtful; see the notes after them.", "substrate": {"formula": "TaSi2", "space_group": "P6_422", "lattice_lengths_A": [4.767, 4.767, 6.553], "face": "(10-10)", "cells_in_the_ending": 1, "outer_planes_before_relaxing": "Ta, Si₂ at 0.7 Å, Si at 1.3 Å, Ta₂ at 2.1 Å", "bare_work_function_eV": 3.82}, "film": {"formula": "Pd3Te2", "space_group": "Cmcm", "lattice_lengths_A": [3.875, 12.691, 7.969], "face": "(010)", "cells_in_the_ending": 1, "outer_planes_before_relaxing": "Pd₂, Te₂ at 1.1 Å, Pd₂ at 2.2 Å", "note": "The lattice lengths are the unstrained crystal's, and the bare levels the strained film's.", "bare_work_function_eV": 4.72}, "fit": "3 cells of Pd₃Te₂(010) on 3 of TaSi₂(10-10), with [001] along [1-21-3], in 93.7 Å² and 141 atoms; the film is strained by +2.3% and −1.1% in the plane and −0.6% along its normal", "values": {"work_of_separation_J_per_m2": 2.93, "shortest_distance_across_A": 2.31, "contact_potential_eV": 0.9}, "standard_errors": {}, "definitions": {"work_of_separation_J_per_m2": "The energy to part the interface into two relaxed slabs, with the film still strained.", "shortest_distance_across_A": "The shortest distance between an atom of the substrate and one of the film.", "contact_potential_eV": "The film's work function less the substrate's, on the bare faces that join."}, "search": ["the learned potential PET-MAD, with D3's dispersion, relaxed 48 placings of 6 pairs of endings, and has a work of separation of 3.07 J/m² for this one", "TaSi₂ ends, before relaxing and in one cell of its face, in Ta, Si₂ at 0.7 Å, Si at 1.3 Å, Ta₂ at 2.1 Å", "Pd₃Te₂ ends, before relaxing and in one cell of its face, in Pd₂, Te₂ at 1.1 Å, Pd₂ at 2.2 Å"], "other_endings": ["in the same DFT with TaSi₂ ending in Si₂, Si at 0.7 Å, Ta₂ at 1.4 Å, Si at 2.2 Å, which ranks 0.19 J/m² behind: contact potential +0.22 eV and work of separation 2.75 J/m² (its joined cell's furthest atom, of Pd, moved 1.66 Å; less sure, for a rearranged joined cell)", "in the same DFT with Pd₃Te₂ ending in Pd, Te₂ at 0.4 Å, Pd at 0.8 Å, Pd₂ at 2.5 Å, which ranks 0.29 J/m² behind: contact potential +1.03 eV and work of separation 2.64 J/m² (its joined cell's furthest atom, of Pd, moved 1.69 Å; less sure, for a rearranged joined cell)"], "bonding": "shortest distance across 2.31 Å (Pd–Si, the film's atom first); contacts within 1.17 times their covalent radii and 0.7 Å of both atoms' shortest: Pd–Si 11.7 per nm² at 2.31–2.92 Å, Te–Ta 6.4 per nm² at 2.69–3.45 Å, Pd–Ta 8.5 per nm² at 2.80–3.48 Å", "structure": {"cell_A": [[4.767, 6.553, 0.0], [-9.534, 6.553, 0.0], [0.0, 0.0, 38.4]], "symbols": "Si Si Si Ta Ta Si Si Si Ta Si Si Si Ta Ta Si Si Si Ta Si Si Si Ta Ta Si Si Si Ta Si Si Si Ta Ta Si Si Si Ta Si Si Si Ta Ta Si Si Si Ta Si Si Si Ta Ta Si Si Si Ta Si Si Si Ta Ta Si Si Si Ta Si Si Si Ta Ta Si Si Si Ta Si Si Si Ta Ta Si Si Si Ta Pd Te Te Pd Pd Pd Te Te Pd Pd Pd Te Te Pd Pd Pd Te Te Pd Pd Pd Te Te Pd Pd Pd Te Te Pd Pd Pd Te Te Pd Pd Pd Te Te Pd Pd Pd Te Te Pd Pd Pd Te Te Pd Pd Pd Te Te Pd Pd Pd Te Te Pd Pd", "substrate_atoms": 81, "positions_from_the_learned_potential_A": [[-1.36, 6.34, 7.49], [-3.39, 8.96, 7.49], [-4.77, 4.37, 7.92], [-3.64, 6.56, 8.64], [-1.13, 8.73, 8.65], [-2.38, 10.92, 9.27], [-3.49, 8.72, 10.07], [-1.27, 6.57, 10.07], [-4.77, 10.92, 10.69], [-3.53, 6.53, 11.34], [-1.24, 8.76, 11.35], [-2.39, 10.92, 11.96], [-1.19, 6.55, 12.73], [-3.58, 8.74, 12.73], [-4.77, 10.92, 13.46], [-1.13, 8.74, 14.1], [-3.63, 6.55, 14.12], [-2.38, 10.92, 14.75], [-1.14, 6.55, 15.43], [-3.65, 8.73, 15.38], [-4.74, 4.38, 16.04], [-3.58, 6.54, 16.79], [-1.19, 8.77, 16.75], [-2.37, 10.92, 17.54], [-3.51, 8.89, 17.92], [-1.12, 6.57, 18.14], [-4.66, 10.91, 18.86], [-6.13, 6.34, 7.49], [1.37, 2.4, 7.49], [-4.77, 10.92, 7.92], [-8.4, 6.56, 8.64], [-5.9, 8.73, 8.65], [2.38, 4.37, 9.27], [1.27, 2.17, 10.07], [-6.04, 6.57, 10.07], [-0.0, 4.37, 10.69], [-8.3, 6.53, 11.34], [-6.01, 8.76, 11.35], [2.38, 4.37, 11.96], [-5.96, 6.55, 12.73], [1.19, 2.18, 12.73], [0.0, 4.37, 13.47], [-5.91, 8.74, 14.12], [-8.4, 6.55, 14.12], [2.38, 4.37, 14.77], [-5.89, 6.56, 15.4], [1.14, 2.19, 15.43], [-4.79, 10.91, 16.04], [-8.35, 6.52, 16.77], [-5.95, 8.76, 16.8], [2.4, 4.31, 17.8], [1.11, 2.22, 18.09], [-6.0, 6.4, 17.96], [-0.01, 4.38, 18.76], [3.4, 6.34, 7.49], [-3.39, 2.4, 7.49], [-0.0, 4.37, 7.92], [1.13, 6.56, 8.64], [-1.13, 2.18, 8.65], [-2.38, 4.37, 9.27], [1.27, 8.72, 10.07], [3.5, 6.57, 10.07], [-4.77, 4.37, 10.69], [1.24, 6.53, 11.34], [-1.24, 2.2, 11.35], [-2.39, 4.37, 11.96], [3.58, 6.55, 12.73], [1.19, 8.74, 12.73], [-4.76, 4.37, 13.46], [-1.12, 2.19, 14.12], [1.13, 6.54, 14.12], [-2.38, 4.37, 14.76], [3.63, 6.57, 15.42], [1.14, 8.72, 15.4], [-0.0, 4.37, 16.05], [1.22, 6.49, 16.82], [-1.21, 2.25, 16.8], [-2.41, 4.44, 17.83], [1.11, 8.88, 17.91], [3.65, 6.42, 18.0], [-4.86, 4.34, 18.88], [0.89, 8.96, 30.91], [-1.13, 2.94, 30.74], [1.33, 6.25, 30.74], [-1.5, 5.69, 30.22], [-0.0, 7.71, 28.65], [-3.0, 3.66, 28.65], [-1.49, 5.69, 27.62], [-0.7, 10.06, 27.45], [0.96, 5.8, 26.45], [-0.77, 3.4, 26.45], [2.46, 7.9, 24.84], [-2.69, 4.01, 24.38], [-0.39, 7.35, 24.39], [-3.14, 6.78, 23.93], [-1.82, 8.87, 22.44], [-4.58, 4.56, 22.36], [-3.14, 6.56, 21.21], [0.46, 8.78, 21.04], [-1.82, 8.35, 19.58], [-2.42, 4.05, 20.34], [-2.29, 11.15, 30.91], [-4.31, 5.13, 30.74], [-1.85, 8.44, 30.74], [-4.67, 7.87, 30.22], [-3.18, 9.9, 28.65], [-6.18, 5.85, 28.65], [-4.67, 7.87, 27.62], [-3.88, 12.24, 27.45], [-2.21, 7.98, 26.45], [-3.95, 5.58, 26.45], [-0.73, 10.04, 24.82], [-5.82, 6.17, 24.32], [-3.6, 9.55, 24.31], [-6.25, 8.98, 23.87], [-4.9, 11.16, 22.32], [-7.56, 6.76, 22.4], [-6.25, 9.11, 21.11], [-2.39, 11.04, 20.74], [-4.75, 7.68, 19.45], [-7.66, 7.13, 19.58], [4.07, 6.78, 30.91], [-7.49, 7.31, 30.74], [-5.03, 10.62, 30.74], [1.68, 3.5, 30.22], [3.18, 5.53, 28.65], [0.18, 1.48, 28.65], [1.69, 3.5, 27.62], [2.48, 7.88, 27.45], [-5.39, 10.17, 26.45], [-7.12, 7.76, 26.45], [-3.88, 12.24, 24.8], [0.61, 1.87, 24.39], [2.87, 5.23, 24.38], [0.14, 4.6, 24.07], [1.75, 6.79, 22.38], [-1.26, 2.59, 22.5], [0.05, 4.79, 21.4], [-0.41, 0.46, 21.17], [2.54, 5.01, 20.24], [2.44, 7.77, 19.43]], "relaxed_positions_A": [[-1.36, 6.34, 7.49], [-3.39, 8.96, 7.49], [-4.77, 4.37, 7.92], [-3.64, 6.56, 8.64], [-1.13, 8.73, 8.65], [-2.38, 10.92, 9.27], [-3.49, 8.72, 10.07], [-1.27, 6.57, 10.07], [-4.77, 10.92, 10.69], [-3.53, 6.53, 11.34], [-1.24, 8.76, 11.35], [-2.39, 10.92, 11.96], [-1.19, 6.55, 12.73], [-3.58, 8.74, 12.73], [-4.77, 10.92, 13.48], [-1.14, 8.72, 14.14], [-3.63, 6.56, 14.16], [-2.38, 10.92, 14.79], [-1.15, 6.54, 15.49], [-3.65, 8.74, 15.43], [-4.74, 4.38, 16.08], [-3.59, 6.55, 16.86], [-1.21, 8.77, 16.81], [-2.37, 10.93, 17.58], [-3.51, 8.89, 18.05], [-1.09, 6.57, 18.22], [-4.65, 10.93, 18.95], [-6.13, 6.34, 7.49], [1.37, 2.4, 7.49], [-4.77, 10.92, 7.92], [-8.4, 6.56, 8.64], [-5.9, 8.73, 8.65], [2.38, 4.37, 9.27], [1.27, 2.17, 10.07], [-6.04, 6.57, 10.07], [-0.0, 4.37, 10.69], [-8.3, 6.53, 11.34], [-6.01, 8.76, 11.35], [2.38, 4.37, 11.96], [-5.96, 6.55, 12.73], [1.19, 2.18, 12.73], [0.0, 4.37, 13.49], [-5.91, 8.73, 14.16], [-8.4, 6.57, 14.15], [2.38, 4.37, 14.78], [-5.89, 6.55, 15.44], [1.14, 2.21, 15.48], [-4.78, 10.92, 16.08], [-8.34, 6.53, 16.83], [-5.94, 8.76, 16.87], [2.41, 4.33, 17.87], [1.1, 2.21, 18.18], [-6.01, 6.41, 18.07], [-0.01, 4.38, 18.83], [3.4, 6.34, 7.49], [-3.39, 2.4, 7.49], [-0.0, 4.37, 7.92], [1.13, 6.56, 8.64], [-1.13, 2.18, 8.65], [-2.38, 4.37, 9.27], [1.27, 8.72, 10.07], [3.5, 6.57, 10.07], [-4.77, 4.37, 10.69], [1.24, 6.53, 11.34], [-1.24, 2.2, 11.35], [-2.39, 4.37, 11.96], [3.58, 6.55, 12.73], [1.19, 8.74, 12.73], [-4.76, 4.37, 13.48], [-1.13, 2.18, 14.16], [1.13, 6.55, 14.16], [-2.38, 4.37, 14.77], [3.63, 6.55, 15.46], [1.14, 8.74, 15.44], [-0.0, 4.38, 16.08], [1.24, 6.51, 16.88], [-1.23, 2.24, 16.87], [-2.41, 4.43, 17.9], [1.11, 8.89, 18.01], [3.66, 6.42, 18.08], [-4.85, 4.34, 18.92], [0.89, 8.94, 30.96], [-1.13, 2.92, 30.78], [1.33, 6.23, 30.78], [-1.5, 5.66, 30.26], [-0.0, 7.69, 28.7], [-3.0, 3.64, 28.7], [-1.49, 5.66, 27.66], [-0.7, 10.03, 27.5], [0.96, 5.77, 26.49], [-0.77, 3.37, 26.49], [2.46, 7.88, 24.88], [-2.69, 4.01, 24.43], [-0.34, 7.35, 24.46], [-3.15, 6.77, 23.99], [-1.85, 8.85, 22.48], [-4.58, 4.55, 22.38], [-3.13, 6.53, 21.31], [0.46, 8.76, 21.1], [-1.8, 8.32, 19.66], [-2.44, 4.02, 20.41], [-2.29, 11.12, 30.96], [-4.31, 5.1, 30.78], [-1.85, 8.41, 30.78], [-4.67, 7.84, 30.26], [-3.18, 9.87, 28.7], [-6.18, 5.82, 28.7], [-4.67, 7.84, 27.66], [-3.88, 12.22, 27.5], [-2.22, 7.96, 26.49], [-3.95, 5.55, 26.49], [-0.75, 10.01, 24.86], [-5.82, 6.14, 24.39], [-3.61, 9.52, 24.37], [-6.28, 8.93, 23.93], [-4.91, 11.07, 22.33], [-7.52, 6.7, 22.44], [-6.32, 9.06, 21.21], [-2.39, 11.01, 20.77], [-4.77, 7.68, 19.57], [-7.71, 7.1, 19.66], [4.07, 6.75, 30.96], [-7.49, 7.28, 30.78], [-5.03, 10.6, 30.78], [1.68, 3.48, 30.26], [3.17, 5.5, 28.7], [0.18, 1.45, 28.7], [1.68, 3.48, 27.66], [2.48, 7.85, 27.5], [-5.39, 10.14, 26.49], [-7.12, 7.74, 26.49], [-3.91, 12.23, 24.83], [0.54, 1.82, 24.46], [2.86, 5.18, 24.41], [0.13, 4.57, 24.12], [1.71, 6.74, 22.41], [-1.26, 2.55, 22.52], [0.02, 4.75, 21.5], [-0.42, 0.38, 21.2], [2.5, 4.93, 20.31], [2.43, 7.73, 19.51]], "largest_force_eV_per_A": 0.027}, "notes_on_the_results": {"warnings": ["The joined cell has rearranged, moving an atom of Pd in Pd₃Te₂ by 3.4 Å, and another search could end elsewhere."]}, "run_times": ["structure search with the learned potential PET-MAD and D3 (141 atoms): 397 s on 16 vCPUs (AMD EPYC).", "r²SCAN+rVV10 relaxation of a slab in our DFT code, 7 runs (60 to 141 atoms): 69 to 391 s each on 16 vCPUs (AMD EPYC, Intel Xeon).", "r²SCAN+rVV10 single point of a slab in our DFT code, 7 runs (60 to 141 atoms): 68 to 934 s each on 16 vCPUs (AMD EPYC, Intel Xeon)."]}